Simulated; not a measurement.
{"formula": "Ni2SeS", "space_group": "I-42d", "property": "a calculation that gave no result", "of": {"calculation": "the spins' linear response", "settings": {"transition": "Curie", "functional": "r2SCAN"}}, "method": {"name": "the spins' linear response, for the crystal as relaxed in r²SCAN", "program": "dft"}, "caution": "The crystal's structure or ground state is in some doubt; see the notes after the results.", "structure": {"cell": {"a": 5.107, "c": 10.4}, "sites": [["Ni", "8d", 0.2769, 0.25, 0.125], ["Se", "4a", 0, 0, 0], ["S", "4b", 0, 0, 0.5]], "relaxed_in": "r²SCAN", "starting_structure": "a calculated one from the Alexandria database"}, "ground_state": {"method": "r²SCAN", "program": "dft", "energy_above_hull_meV_per_atom": 89, "magnetic_order": "ferromagnetic", "kind_of_order_is_decided_in_this_method": false}, "notes_on_the_results": {"notes": ["The calculation in r²SCAN gave no ordering temperature. The response couldn't be completed, as happens where a moment dies on the finer mesh or the state is unstable, so there are no values.", "The remaining notes are on the crystal's structure and ground state.", "The magnetic order is undecided, since the lowest states are too close to rank with confidence. DFT often gives a metal weak moments that the real one lacks, so this one's may not be real."]}, "run_times": {"this_calculation": ["r²SCAN single point (8 atoms, 128 k-points, spin-polarised, light settings): 7 s on 4 vCPUs (AMD EPYC).", "r²SCAN single point with exchange couplings, stopped by an error (8 atoms, 864 k-points, spin-polarised): 2.4 min on 16 vCPUs (Intel Xeon).", "Together these used 38 vCPU-minutes."]}}